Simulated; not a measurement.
{"formula": "ScFe3Ge2", "space_group": "P6/mmm", "property": "altermagnetism and spin splitting", "method": {"name": "r²SCAN", "program": "dft", "known_error": "Its classing of a given order agreed with a second analysis for all 137 antiferromagnets in our tests, so it is as sure as the calculated order and structure."}, "notes": ["The remaining notes are on the crystal's structure and ground state.", "r²SCAN puts the magnetic metals Cr, Fe and Co too low in energy beside many of their compounds, so one that has been made can seem unstable, most of all where that element is among its competing phases.", "r²SCAN can give a metal moments that are too large, or that the real one lacks, and can choose the wrong order."], "values": {"is_altermagnet": false, "largest_spin_moment_within_a_sphere_μB": 2.45}, "structure": {"cell": {"a": 5.067, "c": 3.922}, "sites": [["Sc", "1a", 0, 0, 0], ["Fe", "3g", 0.5, 0, 0.5], ["Ge", "2c", "1/3", "2/3", 0]], "relaxed_in": "r²SCAN", "starting_structure": "a calculated one from the Alexandria database"}, "ground_state": {"method": "r²SCAN", "program": "dft", "energy_above_hull_meV_per_atom": 80, "magnetic_order": "antiferromagnetic"}, "notes_on_the_results": {"notes": ["In the calculated order, spins are parallel out to 2.53 Å, and opposed in all of the Fe–Fe pairs at 3.92 Å and in none at 4.39 Å. The real crystal's pattern can be another.", "It isn't an altermagnet, since a translation takes one spin's atoms to the other's, which makes the two spins' bands the same at every k-point. None of the orders that were searched is one.", "The remaining notes are on the crystal's structure and ground state.", "Another structure of this formula, one from Alexandria in space group P6_3/mmc, lies 37 meV per atom below the crystal."]}}